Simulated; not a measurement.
{"formula": "Cs2LaGdO4", "space_group": "P-3m1", "property": "Bader charges", "method": {"name": "r²SCAN, with Bader's analysis of the density", "program": "our DFT code", "known_error": "In our tests on over 100 crystals, our DFT code's and VASP's mean charges of an element differed by 0.01 e in the median, and by about 0.3 e at most, in perchlorates, where our DFT code's match a calculation with all the electrons."}, "notes": ["A Bader charge is not an oxidation state: in a salt it's usually smaller, and in an alloy it also counts how the atoms share the space.", "Our own script averages the atoms' charges, and gives any maximum of the density on a bond between two like atoms of a non-metal or metalloid to those atoms.", "The remaining notes are on the crystal's structure and ground state.", "The gap in r²SCAN is typically 20 to 30% too narrow, by our tests.", "r²SCAN can choose the wrong magnetic order, or give one to a crystal that really has none."], "values": {"mean_charges_e": {"Cs": 0.78, "La": 2.04, "Gd": 2.11, "O": -1.43}, "mean_basin_volumes_Å3": {"Cs": 30.4, "La": 19.0, "Gd": 15.8, "O": 16.4}}, "structure": {"cell": {"a": 3.678, "c": 13.742}, "sites": [["Cs", "2d", "1/3", "2/3", 0.2538], ["La", "1a", 0, 0, 0], ["Gd", "1b", 0, 0, 0.5], ["O", "2d", "1/3", "2/3", 0.5808], ["O", "2d", "1/3", "2/3", 0.9114]], "relaxed_in": "r²SCAN", "starting_structure": "a calculated one from the Open Quantum Materials Database"}, "ground_state": {"method": "r²SCAN", "program": "our DFT code", "energy_above_hull_meV_per_atom": 16, "magnetic_order": "antiferromagnetic"}, "run_times": {"this_property": ["Our DFT code, r²SCAN single point with Bader charges (16 atoms, 144 k-points, spin-polarised): 66 s on 16 vCPUs (Intel Xeon)."]}}